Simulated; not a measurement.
{"formula": "Rb3Pr2PmS6", "space_group": "C2/m", "property": "Bader charges", "method": {"name": "r²SCAN+rVV10, with Bader's analysis of the density", "program": "our DFT code", "known_error": "In our tests on ten compounds of lanthanides with 4f in the core, our DFT code's charge on the lanthanide was 0.03 to 0.08 e higher than VASP's, and no other element's differed by more."}, "notes": ["A Bader charge is not an oxidation state: in a salt it's usually smaller, and in an alloy it also counts how the atoms share the space.", "Our own script averages the atoms' charges, and gives any maximum of the density on a bond between two like atoms of a non-metal or metalloid to those atoms.", "The remaining notes are on the crystal's structure and ground state.", "Pr and Pm are calculated as trivalent, with their 4f electrons held in the core, so those moments and levels are left out. Their PAW files are pslibrary's, regenerated with an added f projector that was set by agreement with VASP.", "The gap in r²SCAN+rVV10 is usually too narrow, but the 4f levels that are left out, above all Pr's and Tb's, can really lie inside a wide gap, and make the real one narrower still."], "structure": {"cell": {"a": 7.286, "b": 12.621, "c": 8.01, "beta": 107.65}, "sites": [["Rb", "2a", 0, 0, 0], ["Rb", "4g", 0, 0.3328, 0], ["Pr", "4h", 0, 0.1667, 0.5], ["Pm", "2d", 0, 0.5, 0.5], ["S", "4i", 0.2373, 0, 0.7006], ["S", "8j", 0.2316, 0.3352, 0.7007]], "relaxed_in": "r²SCAN+rVV10", "starting_structure": "a calculated one from the Alexandria database"}, "values": {"mean_charges_e": {"Rb": 0.8, "Pr": 1.97, "Pm": 1.96, "S": -1.38}, "mean_basin_volumes_Å3": {"Rb": 27.9, "Pr": 20.1, "Pm": 18.8, "S": 34.7}}, "ground_state": {"method": "r²SCAN+rVV10", "program": "our DFT code", "energy_above_hull_meV_per_atom": 1, "magnetic_order_without_4f_moments": "none"}, "run_times": {"this_property": ["Our DFT code, r²SCAN+rVV10 single point with Bader charges (12 atoms, 108 k-points): 20 s on 16 vCPUs (Intel Xeon)."]}}